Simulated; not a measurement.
{"formula": "ZrFeGe2", "space_group": "Pbam", "property": "magnetic ground state among collinear orders", "method": {"name": "r²SCAN", "program": "dft", "known_error": "On metals of V to Ni other than oxides and halides in our tests, it told rightly whether a magnet has a net moment or is an antiferromagnet in 82 of 96, made strong magnets' net moments 14% too large on average, and gave moments to 13 of 22 that have no magnetic order. Its competing phases and elements may have used any of our builds. Put on one zero, their energies agreed within 0.13 meV per atom in nine of ten, but about one magnetic run in fifty ended in another state."}, "notes": ["The moments are spins alone, and a site's is that within a sphere whose radius is about 0.4 of its atom's shortest bond.", "A label such as Zr2 counts that element's sites, in the structure's order.", "r²SCAN puts the magnetic metals Cr, Fe and Co too low in energy beside many of their compounds, so one that has been made can seem unstable, most of all where that element is among its competing phases.", "Plain r²SCAN's moments in the antiferromagnetic metals that we tested were about right where the measured ones are large, but 1 to 2 μB too high where those are about 2 μB or less. Plain r²SCAN also gives moments, small or large, to many metals that have no magnetic order."], "caution": "Some of these results are doubtful; see the notes after them.", "structure": {"cell": {"a": 9.366, "b": 10.171, "c": 8.003}, "sites": [["Zr", "4g", 0.1692, 0.1823, 0], ["Zr", "8i", 0.1723, 0.4527, 0.2479], ["Fe", "4e", 0, 0, 0.2462], ["Fe", "8i", 0.0808, 0.7551, 0.2478], ["Ge", "4g", 0.0391, 0.6185, 0], ["Ge", "4g", 0.1302, 0.9007, 0], ["Ge", "4h", 0.0397, 0.6214, 0.5], ["Ge", "4h", 0.1232, 0.9031, 0.5], ["Ge", "8i", 0.1709, 0.1825, 0.3443]], "relaxed_in": "r²SCAN", "starting_structure": "a calculated one from the Materials Project"}, "values": {"magnetic_order": "antiferromagnetic", "kind_of_order_is_decided_in_this_method": true, "net_moment_μB_per_formula_unit": 0.0, "site_moments_μB": {"Zr2": [0.11, -0.11], "Fe1": [2.56, -2.56], "Fe2": [2.43, -2.43]}, "list_of_orders": [{"order": "the ground state's order (spins opposed in none of the Fe1–Fe2 pairs at 2.61 Å, all of the Fe1–Fe1 pairs at 3.98 Å, all of the Fe2–Fe2 pairs at 4.00 Å and none at 4.67 Å)", "energy_meV_per_magnetic_atom": -18.7}, {"order": "spins opposed in none of the Fe1–Fe2 pairs at 2.61 Å, all of the Fe1–Fe1 pairs at 3.98 Å, none of the Fe2–Fe2 pairs at 4.00 Å and none at 4.67 Å", "energy_meV_per_magnetic_atom": -5.1}, {"order": "parallel spins", "energy_meV_per_magnetic_atom": 0}, {"order": "spins opposed in all of the Fe1–Fe2 pairs at 2.61 Å, all of the Fe1–Fe1 pairs at 3.98 Å, all of the Fe2–Fe2 pairs at 4.00 Å and all at 4.67 Å", "energy_meV_per_magnetic_atom": 100}]}, "ground_state": {"method": "r²SCAN", "program": "dft", "energy_above_hull_meV_per_atom": 9}, "notes_on_the_results": {"notes": ["By their coarse meshes of k-points, the list's energies can be several meV off.", "Spins are parallel out to 2.60 Å, and opposed in all of the Fe1–Fe1 pairs at 3.94 Å and in all of the Fe2–Fe2 pairs at 3.97 Å. The spins form alternating (001) layers, 4.1 Å apart.", "This is the lowest state found from 69 collinear starts. The list's distances and energies, per Fe, are from rougher runs with fewer k-points, on the structure relaxed from parallel spins. With the two compared states relaxed and with the full k-points, this state lies 30 meV per Fe below parallel spins. The list leaves out further states, from +4.5 up."]}}